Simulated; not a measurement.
{"material": "amorphous Zr₃₅Al₂₇Ti₂₁Si₁₇ oxide", "family": "optical oxide films and glasses", "design": {"base": "Zr", "second": "Al", "second_percent": 27, "third": "Si", "third_percent": 17, "fourth": "Ti", "fourth_percent": 21}, "nominal_atomic_percent": {"Al": 9.42, "O": 65.1, "Si": 5.93, "Ti": 7.33, "Zr": 12.22}, "method": "One cell of this glass, which learned potentials quenched from the melt and DFT then relaxed. One cell's values scatter about the glass's. Springs kept the hot anions from pairing. So fast a quench leaves more disorder than a real glass has, and the composition may really crystallise or unmix. VASP then calculated the cells in r²SCAN+rVV10 at one k-point, without spin. A cell counts as relaxed if no force is over 0.15 eV/Å. A learned potential proposes how the ions follow a strain or a field, and directions in which it slides are pinned. That can leave one cell's modulus a fifth too high. The moduli are Voigt's averages, an upper bound. Neighbours are counted within 1.32 times the cation's usual distance to its three nearest anions, and their means are over the cations. The mean bond length averages each kind of bond's median. The formation energy is from the elements' crystals and molecules, whose runs had their own cutoff and k-meshes, with no correction. The electrons' responses are plain r²SCAN's. The spectrum is of independent electrons on a finer mesh, with the empty bands raised by HSE06's shift. Tauc's line is fitted where α is 30,000 to 200,000 per cm, and no gap is given where it ends well below the cells' lowest transitions. The index is at 633 nm, from ε∞ in a finite field, with that spectrum's dispersion.", "check_against_measurements": {"summary": "Against measurements on dense films and bulk glasses of oxides and oxynitrides, this method's mean error, and its root-mean-square error in a change, were: density 1% low and 5% (45 cases); Young's modulus 18% low and 21% (29 cases); index 1% high and 3% (34 cases); dielectric constant κ 3% low and 37% (76 cases); Tauc gap 13% low and 23% (31 cases, and 1 with no value). Over amorphous materials of all sorts, they were 1% high and 2% for 50 bond lengths, and 1% high and 13% for 53 coordination numbers. No formation energy or thermal conductivity was compared.", "properties": {"density": {"bar": "met", "least_change_taken_as_resolved": "12%"}, "Young's modulus": {"bar": "missed, with an error in a change of 21% (23% among films), against a bar of 11% and 64% for predicting no change", "least_change_taken_as_resolved": "26%"}, "refractive index": {"bar": "missed, with an error in a change of 4.1% among films, against a bar of 3.5% and 19% for predicting no change", "least_change_taken_as_resolved": "7%"}, "dielectric constant κ": {"bar": "missed, with an error in a change of 37% (45% among films), against a bar of 15% and 90% for predicting no change", "least_change_taken_as_resolved": "57%"}, "Tauc gap": {"bar": "missed, with an error in a change of 23%, against a bar of 9% and 39% for predicting no change", "least_change_taken_as_resolved": "26%"}, "mean bond length": {"bar": "missed, with an error in a change of 2.7% among films, against a bar of 2% and 22% for predicting no change", "least_change_taken_as_resolved": "4%"}, "mean coordination number": {"bar": "missed, with an error in a change of 13% (15% among films), against a bar of 10% and 69% for predicting no change", "least_change_taken_as_resolved": "17%"}}}, "known_limit": "In the comparison with measurements, five of nine films with much La or Zr had a calculated κ of 1.6 to 1.8 times the measured one, though two of LaLuO₃ had a third too little. So a rise in κ that comes from adding either may not be real.", "atoms_in_the_cell": {"Al": 10, "O": 67, "Si": 6, "Ti": 7, "Zr": 13}, "density_g_per_cm3": 3.907, "youngs_modulus_gpa": 89.176, "mean_coordination": 5.111, "mean_bond_length_angstrom": 1.937, "formation_energy_ev_per_atom": -3.313, "bulk_modulus_gpa": 45.7, "shear_modulus_gpa": 37.954, "failures": [], "structure_from_the_learned_potential": {"cubic_cell_side_angstrom": 10.93, "positions_angstrom": {"Al": [[5.466, 2.811, 8.963], [5.441, 5.069, 10.505], [0.341, 6.368, 3.867], [1.116, 7.555, 6.724], [10.881, 1.014, 3.803], [0.65, 3.783, 2.141], [6.993, 1.756, 6.475], [6.096, 2.796, 1.074], [0.265, 5.94, 10.868], [8.726, 7.193, 10.317]], "O": [[9.281, 1.692, 3.856], [10.227, 2.73, 1.616], [2.285, 4.664, 6.246], [2.674, 9.569, 3.955], [7.632, 2.411, 1.811], [7.348, 7.028, 5.413], [4.043, 5.891, 1.722], [0.043, 0.014, 5.256], [6.507, 7.828, 2.672], [8.855, 4.939, 7.107], [6.097, 1.888, 10.54], [10.23, 10.896, 8.134], [9.211, 0.388, 0.92], [3.49, 3.499, 4.028], [0.0, 7.88, 2.865], [5.26, 9.354, 4.659], [1.125, 4.837, 3.489], [10.888, 3.59, 5.617], [8.836, 2.792, 10.494], [4.482, 6.035, 7.211], [4.619, 6.48, 4.413], [0.245, 4.625, 9.676], [8.304, 9.028, 6.833], [7.299, 3.059, 5.349], [2.104, 1.967, 5.86], [1.44, 7.256, 4.99], [2.034, 5.823, 0.141], [5.827, 8.414, 7.542], [4.246, 3.74, 10.305], [3.189, 0.41, 0.652], [6.476, 4.518, 0.883], [4.259, 3.365, 7.591], [2.044, 3.209, 1.176], [2.501, 5.178, 8.587], [8.079, 7.542, 8.73], [2.365, 8.107, 7.785], [6.356, 4.489, 9.131], [2.82, 8.249, 0.576], [6.578, 1.006, 3.674], [3.967, 0.78, 3.878], [1.758, 2.726, 8.416], [4.267, 9.453, 9.578], [8.285, 9.828, 2.69], [10.605, 5.144, 1.379], [0.051, 6.384, 7.456], [9.858, 6.1, 4.901], [10.406, 7.481, 10.738], [4.729, 1.138, 8.737], [0.523, 9.856, 0.045], [5.279, 1.616, 5.951], [8.667, 4.621, 3.179], [10.656, 8.625, 6.164], [0.179, 10.515, 2.758], [0.269, 1.585, 10.442], [5.867, 4.124, 3.591], [8.569, 5.456, 10.422], [10.123, 2.756, 8.076], [4.517, 6.596, 10.258], [3.515, 10.474, 6.261], [8.197, 8.312, 0.677], [7.076, 2.417, 8.084], [1.995, 0.228, 8.65], [4.781, 2.389, 2.098], [7.17, 10.074, 9.099], [6.187, 10.038, 1.047], [8.266, 0.596, 6.252], [1.182, 2.193, 3.344]], "Si": [[3.327, 6.747, 0.549], [3.928, 10.275, 4.715], [3.51, 4.781, 7.361], [7.273, 8.837, 8.079], [9.83, 1.769, 0.365], [7.167, 9.001, 1.791]], "Ti": [[8.096, 0.885, 2.751], [5.976, 7.682, 4.438], [5.428, 2.313, 4.217], [4.405, 5.035, 3.366], [1.776, 3.392, 4.905], [9.609, 10.432, 6.542], [0.369, 1.352, 8.663]], "Zr": [[4.181, 7.678, 8.353], [9.069, 7.003, 6.496], [0.812, 9.182, 4.294], [8.632, 4.27, 1.272], [5.687, 10.834, 10.162], [10.17, 9.267, 1.329], [8.316, 3.88, 8.814], [2.395, 9.979, 10.384], [3.011, 1.617, 2.217], [2.238, 3.803, 10.135], [8.97, 4.032, 4.99], [3.35, 1.227, 7.289], [0.466, 4.385, 7.593]]}}, "structure_relaxed_by_dft": {"cubic_cell_side_angstrom": 10.881, "positions_angstrom": {"Al": [[5.416, 2.806, 8.915], [5.434, 5.048, 10.429], [0.43, 6.363, 3.913], [1.116, 7.58, 6.798], [10.83, 1.067, 3.852], [0.695, 3.754, 2.129], [6.931, 1.71, 6.46], [6.06, 2.801, 1.104], [0.248, 5.901, 10.79], [8.682, 7.195, 10.286]], "O": [[9.233, 1.773, 3.891], [10.204, 2.698, 1.628], [2.231, 4.665, 6.21], [2.702, 9.549, 3.72], [7.609, 2.409, 1.813], [7.328, 6.914, 5.4], [3.999, 5.881, 1.731], [0.073, 0.057, 5.295], [6.484, 7.77, 2.694], [8.861, 4.891, 7.071], [6.062, 1.911, 10.507], [10.13, 10.8, 8.157], [9.173, 0.369, 0.922], [3.577, 3.507, 4.163], [0.063, 7.868, 2.912], [5.258, 9.336, 4.624], [1.217, 4.847, 3.451], [10.841, 3.558, 5.541], [8.811, 2.774, 10.448], [4.434, 6.038, 7.123], [4.608, 6.446, 4.409], [0.219, 4.57, 9.611], [8.25, 8.99, 6.789], [7.174, 3.035, 5.332], [2.081, 1.947, 5.828], [1.506, 7.282, 5.061], [2.018, 5.75, 0.112], [5.779, 8.391, 7.446], [4.222, 3.739, 10.225], [3.29, 0.354, 0.494], [6.457, 4.512, 0.864], [4.242, 3.355, 7.513], [2.061, 3.129, 1.149], [2.477, 5.155, 8.534], [7.996, 7.544, 8.719], [2.287, 8.147, 7.957], [6.335, 4.486, 9.051], [2.775, 8.187, 0.513], [6.525, 1.007, 3.636], [3.948, 0.803, 3.846], [1.736, 2.701, 8.334], [4.289, 9.379, 9.513], [8.256, 9.788, 2.743], [10.587, 5.096, 1.362], [0.049, 6.386, 7.479], [9.88, 6.069, 4.901], [10.373, 7.467, 10.702], [4.634, 1.147, 8.73], [0.569, 9.868, 0.126], [5.231, 1.499, 5.951], [8.61, 4.63, 3.175], [10.619, 8.612, 6.178], [0.143, 10.509, 2.815], [0.288, 1.588, 10.368], [5.871, 4.091, 3.507], [8.56, 5.448, 10.365], [10.064, 2.706, 7.99], [4.504, 6.56, 10.201], [3.346, 10.336, 6.136], [8.167, 8.288, 0.716], [7.028, 2.381, 8.059], [1.952, 0.192, 8.524], [4.7, 2.386, 2.075], [7.068, 10.075, 9.049], [6.153, 10.011, 1.106], [8.232, 0.599, 6.196], [1.212, 2.192, 3.319]], "Si": [[3.295, 6.691, 0.525], [3.9, 10.215, 4.617], [3.484, 4.768, 7.299], [7.205, 8.833, 8.039], [9.806, 1.746, 0.365], [7.139, 8.968, 1.836]], "Ti": [[8.064, 0.897, 2.778], [5.96, 7.638, 4.458], [5.378, 2.33, 4.221], [4.395, 5.011, 3.354], [1.787, 3.378, 4.875], [9.567, 10.386, 6.531], [0.348, 1.325, 8.58]], "Zr": [[4.167, 7.642, 8.323], [9.039, 6.977, 6.473], [0.874, 9.188, 4.318], [8.613, 4.26, 1.268], [5.596, 10.818, 10.182], [10.146, 9.23, 1.372], [8.282, 3.848, 8.771], [2.358, 9.857, 10.197], [2.992, 1.476, 2.107], [2.21, 3.738, 10.059], [8.896, 3.987, 4.965], [3.346, 1.171, 7.198], [0.444, 4.378, 7.531]]}}, "run_times": ["melt and quench on the learned potential PET-MAD-S 1.6 (with VASP's single points, to correct its pressure), 6 runs (98 to 103 atoms): 4,514 to 8,905 s each on 4 vCPUs (AMD EPYC, Intel Xeon).", "r²SCAN+rVV10 relaxation in VASP, 6 runs (98 to 103 atoms): 299 to 785 s each on 16 vCPUs (AMD EPYC, Intel Xeon).", "r²SCAN response to a field in VASP, 4 runs (98 to 103 atoms): 1,020 to 2,819 s each on 16 vCPUs (AMD EPYC, Intel Xeon).", "r²SCAN+rVV10 force constants in VASP, 4 runs (98 to 103 atoms): 496 to 1,203 s each on 16 vCPUs (AMD EPYC).", "r²SCAN+rVV10 elastic constants in VASP, 5 runs (100 to 103 atoms): 796 to 1,546 s each on 16 vCPUs (AMD EPYC, Intel Xeon).", "HSE06 levels in VASP, 4 runs (98 to 103 atoms): 171 to 316 s each on 16 vCPUs (AMD EPYC, Intel Xeon).", "r²SCAN optical spectrum in VASP, 4 runs (98 to 103 atoms): 621 to 1,185 s each on 16 vCPUs (AMD EPYC, Intel Xeon).", "r²SCAN+rVV10 elastic constants in VASP, with no result: 900 s on 16 vCPUs (Intel Xeon)."]}